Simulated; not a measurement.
{"formula": "Ti3MoMn", "space_group": "Cmcm", "property": "magnetic ground state among collinear orders", "method": {"name": "r²SCAN", "program": "dft", "known_error": "On metals of V to Ni other than oxides and halides in our tests, it told rightly whether a magnet has a net moment or is an antiferromagnet in 82 of 96, made strong magnets' net moments 14% too large on average, and gave moments to 13 of 22 that have no magnetic order. Its competing phases and elements may have used any of our builds. Put on one zero, their energies agreed within 0.13 meV per atom in nine of ten, but about one magnetic run in fifty ended in another state."}, "notes": ["The moments are spins alone, and a site's is that within a sphere whose radius is about 0.4 of its atom's shortest bond.", "A label such as Ti1 counts that element's sites, in the structure's order.", "Plain r²SCAN's moments in the antiferromagnetic metals that we tested were about right where the measured ones are large, but 1 to 2 μB too high where those are about 2 μB or less. Plain r²SCAN also gives moments, small or large, to many metals that have no magnetic order."], "caution": "Some of these results are doubtful; see the notes after them.", "structure": {"cell": {"a": 4.483, "b": 15.963, "c": 4.424}, "sites": [["Ti", "4c", 0, 0.0529, 0.25], ["Ti", "4c", 0, 0.2506, 0.25], ["Ti", "4c", 0, 0.4425, 0.25], ["Mo", "4c", 0, 0.6517, 0.25], ["Mn", "4c", 0, 0.8493, 0.25]], "relaxed_in": "r²SCAN", "starting_structure": "a calculated one from the Alexandria database"}, "values": {"magnetic_order": "antiferromagnetic", "kind_of_order_is_decided_in_this_method": true, "net_moment_μB_per_formula_unit": 0.0, "site_moments_μB": {"Ti1": [0.65, -0.65], "Ti2": [0.34, -0.34], "Ti3": [0.19, -0.19], "Mo": [0.09, -0.09], "Mn": [3.34, -3.34]}, "list_of_orders": [{"order": "the ground state's order (spins opposed in none of the Mn–Mn pairs at 4.46 Å, 2/3 at 4.49 Å, none at 5.22 Å and all at 6.32 Å)", "energy_meV_per_magnetic_atom": -16.7}, {"order": "spins opposed in all of the Mn–Mn pairs at 4.46 Å, 1/3 at 4.49 Å, half at 5.22 Å and all at 6.32 Å", "energy_meV_per_magnetic_atom": -0.5}, {"order": "parallel spins on Mn with Ti1, Ti2 and Ti3 opposed", "energy_meV_per_magnetic_atom": 0}, {"order": "spins opposed in none of the Mn–Mn pairs at 4.46 Å, none at 4.49 Å, all at 5.22 Å and none at 6.32 Å", "energy_meV_per_magnetic_atom": 43}]}, "ground_state": {"method": "r²SCAN", "program": "dft", "energy_above_hull_meV_per_atom": 30}, "notes_on_the_results": {"notes": ["By their coarse meshes of k-points, the list's energies can be several meV off.", "Spins are parallel out to 4.42 Å, and opposed in half of the Mn–Mn pairs at 4.47 Å and in all at 4.48 Å. The spins form (110) layers 1.3 to 3.0 Å apart, two up and two down.", "This is the lowest state found from ten collinear starts. The list's distances and energies, per Mn, are from rougher runs with fewer k-points, on the structure relaxed from parallel spins. With the two compared states relaxed and with the full k-points, this state lies 67 meV per Mn below the state whose large Mn spins are parallel. The list leaves out further states, from +46 up.", "By our own fit to the orders' energies, the couplings compete. So a non-collinear order, which this search leaves out, is likely to be lower.", "In its magnetic order, a distortion strains the crystal by up to 0.2% and shifts atoms by up to 0.02 Å, which is averaged out in the structure that is given."]}}